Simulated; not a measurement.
{"formula": "Y5Mg", "space_group": "P4/mmm", "property": "magnetic ground state among collinear orders", "method": {"name": "r²SCAN", "program": "dft", "known_error": "On metals with no moment on V to Ni or in an f shell in our tests, it told rightly whether a magnet has a net moment or is an antiferromagnet in 4 of 7, gave moments to 7 of 18 that have no magnetic order, and made weak magnets' moments several times too large. Its competing phases and elements may have used any of our builds. Put on one zero, their energies agreed within 0.13 meV per atom in nine of ten, but about one magnetic run in fifty ended in another state."}, "notes": ["The moments are spins alone, and a site's is that within a sphere whose radius is about 0.4 of its atom's shortest bond.", "A label such as Y2 counts that element's sites, in the structure's order.", "r²SCAN can give a metal moments that are too large, or that the real one lacks, and can choose the wrong order."], "caution": "Some of these results are doubtful; see the notes after them.", "values": {"magnetic_order": "antiferromagnetic", "kind_of_order_is_decided_in_this_method": false, "net_moment_μB_per_formula_unit": 0.0, "site_moments_μB": {"Y2": [0.32, -0.32], "Y3": [0.08, -0.08]}, "list_of_orders": [{"order": "spins opposed in none of the Y1–Y1 pairs at 3.74 Å, none of the Y2–Y2 pairs at 3.74 Å, none at 4.02 Å and all of the Y1–Y2 pairs at 4.82 Å (0.3 to 0.6 μB on Y)", "energy_meV_per_magnetic_atom": 0}, {"order": "spins opposed in none of the Y1–Y1 pairs at 3.74 Å, none of the Y2–Y2 pairs at 3.74 Å, all at 4.02 Å and all of the Y1–Y2 pairs at 4.82 Å (0.3 to 0.6 μB on Y)", "energy_meV_per_magnetic_atom": 3.1}, {"order": "the ground state's order (spins opposed in none of the Y2–Y2 pairs at 3.74 Å and all at 4.02 Å)", "energy_meV_per_magnetic_atom": 12.8}]}, "structure": {"cell": {"a": 3.753, "c": 13.428}, "sites": [["Y", "1a", 0, 0, 0], ["Y", "2g", 0, 0, 0.3525], ["Y", "2h", 0.5, 0.5, 0.1743], ["Mg", "1d", 0.5, 0.5, 0.5]], "relaxed_in": "r²SCAN", "starting_structure": "a calculated one from the Alexandria database"}, "ground_state": {"method": "r²SCAN", "program": "dft", "energy_above_hull_meV_per_atom": 34}, "notes_on_the_results": {"notes": ["By their coarse meshes of k-points, the list's energies can be several meV off.", "The magnetic order is undecided, since the lowest states are too close to rank with confidence. One of them has a net moment of 0.4 μB per formula unit, and the values are for another. Spins are parallel out to 3.75 Å, and opposed in all of the Y2–Y2 pairs at 3.96 Å and in none at 5.31 Å. The spins form alternating (001) layers, 4.0 to 9.5 Å apart.", "This is the lowest state found from 14 collinear starts. The list's distances and energies, per magnetic atom, are from rougher runs with fewer k-points, on the structure relaxed from parallel spins. With the two compared states relaxed and with the full k-points, this state lies 0.5 meV per magnetic atom below the state that parallel spins led to. The order that is lowest in the list ends 0.5 meV per magnetic atom above this one. Some spins of a parallel start turned over by themselves, so there is no relaxed parallel state to compare with. The list leaves out further states, from +32 up. The atoms that count as magnetic here are 2/5 of the Y.", "This order ends lower than in the list, after a relaxation that strains the crystal by up to 1.7% and shifts atoms by up to 0.08 Å."]}}